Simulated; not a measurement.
{"formula": "Rb2MnO3", "space_group": "Cmcm", "property": "electric field gradients and quadrupole couplings", "method": {"name": "r²SCAN+U (U = 1.7 eV on Mn)", "program": "dft", "known_error": "In our tests on 74 crystals, none a known magnet or with a U, 83 quadrupole couplings lay typically 10% from the measured ones, but small ones can be far off, and in four salts with nearly degenerate d orbitals Fe's Mössbauer splittings were mostly 1.6 to 3 times too large."}, "notes": ["The gradients are for atoms at rest. Vzz is the tensor's principal value of largest size. A coupling is the size of eQVzz/h, for the isotope's tabulated quadrupole moment Q (Stone, IAEA, INDC(NDS)-0833, 2021). A site's number counts its element's sites in the structure's order.", "The gradients are those of the magnetic state, whose order, uneven filling of the orbitals or slight distortion can give a site a gradient or an asymmetry that the structure's symmetry forbids. Where it makes a site's atoms differ, the largest is given. An NQR line leaves out the hyperfine field of that order, which would split it.", "The remaining notes are on the crystal's structure and ground state.", "In our tests on oxides, the gap in r²SCAN with a U missed measured ones by 0.5 eV on average, and was about as often too wide as too narrow.", "r²SCAN+U can choose the wrong magnetic order, or give one to a crystal that really has none."], "caution": "Some of these results are doubtful; see the notes after them.", "values": {"sites": {"Rb": {"Vzz_1e21_V_per_m2": -4.82, "asymmetry": 0.19, "isotope": "87Rb", "quadrupole_coupling_size_MHz": 15.6, "highest_NQR_line_MHz": 7.83}, "Mn": {"Vzz_1e21_V_per_m2": 5.15, "asymmetry": 0.2, "Vzz_axis": "along b (towards a neighbouring O)", "isotope": "55Mn", "quadrupole_coupling_size_MHz": 41.1, "highest_NQR_line_MHz": 12.2}, "O1": {"Vzz_1e21_V_per_m2": 11.3, "asymmetry": 0.05, "isotope": "17O", "quadrupole_coupling_size_MHz": 6.98, "highest_NQR_line_MHz": 2.09}, "O2": {"Vzz_1e21_V_per_m2": -4.34, "asymmetry": 0.93, "isotope": "17O", "quadrupole_coupling_size_MHz": 2.68, "highest_NQR_line_MHz": 0.719}}}, "structure": {"cell": {"a": 10.313, "b": 7.196, "c": 5.425}, "sites": [["Rb", "8g", 0.1621, 0.1481, 0.25], ["Mn", "4c", 0, 0.5642, 0.25], ["O", "4c", 0, 0.8085, 0.25], ["O", "8e", 0.3799, 0, 0]], "relaxed_in": "r²SCAN+U (U = 1.7 eV on Mn)", "starting_structure": "a calculated one from the Alexandria database"}, "ground_state": {"method": "r²SCAN+U", "program": "dft", "energy_above_hull_meV_per_atom": 39, "magnetic_order": "antiferromagnetic"}, "notes_on_the_results": {"notes": ["By Löwdin's projections, Mn's d orbitals hold 5.05 electrons, and dxy + dx²−y² − (dxz + dyz)/2 − dz² is −0.09, with z along the axis of Vzz. These counts move charge from anions to cations, so they compare only between sites with like neighbours, and to about 0.03 electron. A positive imbalance makes Vzz more positive, but uneven p orbitals, which aren't counted, often outweigh it.", "Where the asymmetry is near 1, Vzz's sign and axis say little."]}, "run_times": {"this_property": ["r²SCAN+U single point with electric field gradients (12 atoms, 192 k-points, spin-polarised): 2.2 min on 4 vCPUs (Intel Xeon).", "r²SCAN+U single point (12 atoms, 192 k-points, spin-polarised): 2.1 min on 4 vCPUs (Intel Xeon).", "Together these used 17 vCPU-minutes."]}}